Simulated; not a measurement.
{"fragment": "H", "formula": "H", "covered_by": "(EtCp)*, 3 in the cell, or 1.9 a nm²", "abbreviations": {"EtCp": "ethylcyclopentadienyl, C7H9"}, "face": "δ-Ni₂Si(100)", "about": "Part of a network of reactions for the thermal atomic layer deposition of Ni2Si on itself. The slab was cut from the crystal at rev-vdW-DF2's lattice (a = 5.016, b = 3.715, c = 7.040 Å), and is 6.9 Å thick, with its lowest 44% of atoms held and Ni outermost. In rev-vdW-DF2 it had the lowest surface energy, by only 1 to 3%, of 57 endings of 9 low-index faces that aren't polar, each in its smallest cell, at chemical potentials midway between those of the film's equilibria with its two neighbouring solids. In rev-vdW-DF2's tests of this slab with Cl, CO and an adatom, a finer k-mesh than the energies' moved an energy of adsorption by up to 0.007 eV (0.5%), a wider cell (where the site was the same) by 0.009 eV (0.7%), and more held layers by 0.07 eV (5.0%), where the percentages are of those energies' mean size. The film is taken to be this form of the crystal, though it may grow in another, or be amorphous.", "method": "Plane-wave PAW DFT in our DFT code. rev-vdW-DF2 made the structures and vibrations, from starts that learned potentials proposed, and r²SCAN+rVV10, optB88-vdW and RPBE are single points on those structures. optB88-vdW is close kin to rev-vdW-DF2, so their agreement shows little. RPBE has no dispersion, so it binds large fragments too weakly, to the slab and to each other. A star marks what is adsorbed. Energies are electronic, with no zero-point energy unless they say so. PET-MAD ran with D3 dispersion. The slab is Ni72Si36, with its lowest 48 atoms held, in a cell of 1.57 nm² by 25 Å, with a dipole correction. Its k-mesh is 2×2 shifted for structures and 2×2 shifted for energies, which are extrapolated from a Gaussian smearing of 0.2 eV. Each energy had a search for lower electronic states. rev-vdW-DF2's also tested for a magnet, and the other methods have spin only where it found one. In a bond or a structure the slab's atoms are marked (s) and the layer's (l), and z is from the slab's highest atom under the layer alone. Atoms count as bonded within 1.22 times the sum of their covalent radii plus 0.1 Å, and hollows of different stacking aren't told apart. Wavenumbers are with the slab held still, so by the reduced mass the stretch of a bond to one of its atoms is too low, by up to about half where that atom is much the lighter. The layer is held still too, so the stretch of a heavy atom's bond to one of its light atoms can be several times too low. The layer's copies are spectators, and whatever the equation names is added to them. Every structure has that same count, which stay whole on the slab but are arranged anew, and its energy is taken against the layer alone, as its own search arranged it, which needn't be the lowest way. What is added can squeeze the spectators into the rest of a small cell, which can cost more than on a wide face at this coverage. Only a metal atom that is added, bare or in a complex, may bond to spectators, and not if one of its ligands is their like. Any other bond to one counts as another species, and so as another step. Whether such a layer would form, or last at a process's temperature, isn't tested here.", "the_layer_alone_in_rev-vdW-DF2": {"copies_by_their_bonds": {"C to 1 Ni (×4)": 3}}, "known_errors": ["Against 9 binding energies of H, O and small molecules on Ru, Rh and Ir, derived from measurements, the mean absolute error was 0.33 eV (29% of the mean size) in rev-vdW-DF2, 0.49 (43%) in r²SCAN+rVV10, 0.33 (29%) in optB88-vdW and 0.29 (25%) in RPBE. In rev-vdW-DF2, all of them were too strong. RPBE's error is mostly that of NH₃ and two alkanes, which it binds too weakly or not at all. In rev-vdW-DF2, 7 differences between them of over 0.2 eV (0.61 on average) were 25% off, and 100% had the right sign. So rev-vdW-DF2 missed our pass mark (0.2 eV and 25%, with differences under 50% off and 85% right in sign). Trends between faces are barely tested. No measured case had a halogen, a precursor or a large ligand, or was on Mo or a compound.", "That check is of clean faces. Among spectators only two values were checked, water's binding among O on Ru and CO's barrier to burning among O on Rh (with 0.44 of a layer, against the measured 0.5), and the mean absolute error was 0.18 eV (20% of the mean size) in rev-vdW-DF2, 0.33 (37%) in r²SCAN+rVV10, 0.18 (21%) in optB88-vdW and 0.27 (30%) in RPBE. These are too few for a pass.", "A lower arrangement may exist. A fragment that is no step's reactant has seldom had such a start.", "Of 161 random states and tops on covered faces, a search twice as long from another seed found one lower by over 0.1 eV for 29 (18%), by 1.12 eV at most, and only a higher one for 25. It found one for 1 of the 2 that had none.", "In 14 random cases with no spin in the narrower cells, VASP's r²SCAN+rVV10 gave the saddles' heights over their two ends within 0.008 eV of this program's on average (1.0% of their mean size), and 0.04 eV at worst."], "search": "The learned potential PET-MAD relaxed 56 starts, and then 32 changes to the lowest. Another learned potential relaxed the lowest again. DFT relaxed 4 of the proposed structures.", "reaction": "0.5 H2(g) → H*", "its_energy_eV": {"covered": {"rev-vdW-DF2": -0.14, "r²SCAN+rVV10": -0.19, "optB88-vdW": -0.22, "RPBE": 0.07, "range": "0.29 eV, 187% of their mean size (0.08 eV without RPBE)", "signs": "differ, but only by RPBE's"}, "clean": {"rev-vdW-DF2": -0.27, "r²SCAN+rVV10": -0.34, "optB88-vdW": -0.22, "RPBE": -0.18}}, "rise_from_the_clean_face_eV": {"rev-vdW-DF2": 0.14, "r²SCAN+rVV10": 0.16, "optB88-vdW": 0.0, "RPBE": 0.25, "range": "0.25 eV, 182% of their mean size (0.16 eV without RPBE)", "signs": "too near zero to tell"}, "in_rev-vdW-DF2": {"bonded": "H to 1 Ni and 1 Si", "bonded_on_the_clean_face": "H to 2 Ni", "bonds_to_the_slab_Å": {"H1–Ni(s)": [1.62], "H1–Si(s)": [1.7]}, "bader_charge_e": -0.48, "work_function_eV": {"the_layer_alone": 3.83, "with_it": 4.05}, "wavenumbers_cm-1": "492 961 1431", "to_the_nearest_spectators_Å": ["H1–H(l) 2.16", "H1–H(l) 2.39", "H1–H(l) 4.69"], "structure_Å": "H1 0.00 0.00 0.43; Si(s) 0.68 0.98 -0.77; Ni(s) -0.60 -0.93 -0.75; H(l) 1.30 -1.19 1.69; H(l) 0.46 1.73 2.01; H(l) -4.03 1.16 2.53"}, "notes": ["Some of the clean face's values are from a cell of another width."], "run_times": ["a search for a fragment's layers with the learned potential PET-MAD (236 atoms): 8,071 s on 16 vCPUs (AMD EPYC).", "anneals by molecular dynamics, and relaxations with a learned potential, and not DFT (156 atoms): 125 s on one shared H100.", "relaxations with a learned potential, and not DFT, 2 runs (156 to 157 atoms): 2 to 3 s each on one shared H100.", "rev-vdW-DF2 relaxation of a slab in our DFT code, 8 runs (156 to 157 atoms): 302 to 672 s each on 16 vCPUs (AMD EPYC).", "rev-vdW-DF2 single point on a slab in our DFT code, with a search for lower electronic states, 4 runs (156 to 157 atoms): 86 to 799 s each on 16 vCPUs (AMD EPYC).", "a search for a fragment's poses with the learned potential PET-MAD (109 atoms): 102 s on 16 vCPUs (AMD EPYC).", "a search for a fragment's poses among spectators with the learned potential PET-MAD (157 atoms): 454 s on 16 vCPUs (Intel Xeon).", "r²SCAN+rVV10 single point on a slab in our DFT code, with a search for lower electronic states, 2 runs (156 to 157 atoms): 292 to 326 s each on 16 vCPUs (AMD EPYC, Intel Xeon).", "optB88-vdW single point on a slab in our DFT code, with a search for lower electronic states, 2 runs (156 to 157 atoms): 71 to 94 s each on 16 vCPUs (AMD EPYC).", "RPBE single point on a slab in our DFT code, with a search for lower electronic states, 2 runs (156 to 157 atoms): 75 to 79 s each on 16 vCPUs (AMD EPYC).", "rev-vdW-DF2 force constants of an adsorbate by finite differences in our DFT code (157 atoms): 307 s on 16 vCPUs (AMD EPYC)."]}